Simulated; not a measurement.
{"material": "amorphous SiO₂/largely crystalline HfO₂ with an oxide layer of C, at 10.9×10¹⁴ cations/cm²", "family": "thinner and thicker dipole layers between amorphous silica and largely crystalline hafnia", "design": {"dopant": "C", "codopant": null, "share": 50, "cations": 12}, "added_cations_1e14_per_cm2": {"C": 10.88}, "method": "Learned potentials made this structure. NEP89 quenched the two films, and PET-MAD relaxed them, and then, with every mass set to 25 u, melted the middle of the stack at 5000 K, held it at 3200 K for 4.5 ps, cooled it to 1400 K in 9 ps and then to 100 K, and relaxed it. r²SCAN at 500 eV (PAW, Γ point, dipole correction) then relaxed it for up to 12 steps, towards 0.12 eV/Å. Atoms tagged 0 stayed where the potentials put them, and those tagged 2 moved as one body. The undoped stacks' and crystalline oxides' values were calculated beforehand in the DFT code, with the same PAW files. A threshold shift is the vacuum step of a blank, which is the same stack with a layer of HfO₂, less this stack's. In trials with C alone, at eight cations a cell, no chain of bonds joined the silica to the hafnia in 12 of 16 cells. The shift of such a cell is that of two separate faces with the oxide between them, and not of a bonded gate stack. About half of the carbon was free CO₂. The blank's layer has as many cations as this one. What HSE06 adds to the blank is taken from a blank with eight. No cell was tested for whether bonds still join the silica to the hafnia.", "check_against_measurements": "At this dose the method failed its check. With La, Al and Y, mean shifts from the blank were 0.37 V off, where predicting no shift gives 0.29, though the three came out in the measured order. From the stack with no layer, which wasn't the check's zero, they were 0.20 V off. The measured values were interpolated or scaled from other doses, and the other elements and quantities are unchecked at this one. No measured shift was compared for C.", "limits": "There is no silicon channel, gate metal or fixed charge, and the layer was put at the interface by hand. The potentials have no explicit long-range electrostatics. PET-MAD's energies favour large dipoles more than r²SCAN's do, so it probably exaggerates differences between layers. The slab's free faces can set its gap. The melt's height is fixed by an assumed volume for each oxide, which the added thickness mostly repeats.", "note": "This is one small glass. Its step scatters from glass to glass by 0.6 to 1.2 V, depending on the layer, so only the mean of many is a prediction. A state's shares are as the DFT code divides it among the atoms, and another division would give other shares.", "zero_of_the_shifts": "The blank only adds HfO₂ to HfO₂, which should shift nothing, yet its vacuum step lies 0.41 ± 0.05 V from that of the stack with no layer, for an unknown cause. So the zero of these shifts is unsure by about that much, and those from the blank were mostly more negative than the measured ones.", "r2SCAN": {"vacuum_step_hafnia_less_silica_eV": 2.612, "slab_gap_eV": 1.374, "highest_filled_state_shares": {"O": 0.95, "Si": 0.0, "Hf": 0.05, "C": 0.0}, "lowest_empty_state_shares": {"O": 0.61, "Si": 0.39, "Hf": 0.0, "C": 0.0}, "threshold_shift_V": -3.958, "largest_force_left_eV_per_angstrom": 1.135, "dopants": {"C": {"effective_coordination_number": 2.11, "oxygen_bond_angstrom": 1.18, "share_of_its_oxygens_on_Si": 0.19, "share_of_its_oxygens_on_Hf": 0.12}}, "Si_O_Si_bridges": 46, "oxygens_on_one_Si": 5, "O_O_bonds": 0}, "HSE06_on_that_structure": {"vacuum_step_hafnia_less_silica_eV": 2.623, "slab_gap_eV": 2.277}, "structure_from_the_learned_potentials": {"cell_angstrom": [10.5, 10.5, 32.0], "elements": "O Si Si Si O O O Si O O O O O O O Si O O Si Si O O Si O O Si O O Si O Si O Si O Si O O O Si O O O O O Si Si O O O Si O O O O Si O O Si O O O O O Si O Si O Si Si Si O O O O Hf O O O Hf Hf O Hf O Hf Hf O O Hf O O O O Hf O O O O Hf Hf O O O Hf O O Hf O O O O Hf O Hf Hf O O Hf Hf Hf O O O O O O O O O Hf O O Hf Hf Hf Hf O O O O Hf O O O O O C O O O C C C O O O O O O C O C O C C O O O O O C O C O O O C O O O C", "tags": "000101011001010100111011011100010111100000010000100101010111101011000101121212111112222212121112122222221121222112121211212212111121221211222111111111111111111111111111111111111111", "positions_angstrom": [[7.743, 0.365, 5.482], [9.655, 6.299, 8.1], [7.18, 1.645, 6.357], [5.625, 6.041, 10.949], [1.966, 5.513, 5.684], [2.282, 3.474, 9.504], [10.245, 7.582, 7.315], [2.288, 8.832, 10.121], [9.954, 2.882, 9.608], [6.762, 8.245, 5.287], [7.498, 1.3, 7.935], [7.877, 4.164, 13.1], [8.402, 5.485, 7.45], [4.669, 0.334, 14.082], [0.429, 5.288, 8.022], [8.199, 10.089, 11.482], [3.124, 0.401, 6.708], [3.268, 7.054, 7.446], [0.738, 0.4, 11.82], [9.346, 4.899, 13.098], [5.899, 4.48, 11.269], [9.973, 4.476, 5.73], [3.566, 7.817, 11.762], [3.342, 8.751, 13.072], [5.882, 6.712, 7.275], [8.613, 7.069, 11.01], [4.69, 6.714, 12.091], [4.243, 0.586, 11.814], [1.796, 0.036, 7.578], [5.55, 1.588, 6.157], [4.544, 6.226, 8.033], [1.111, 9.671, 10.86], [3.195, 3.532, 8.125], [9.319, 6.76, 9.592], [6.965, 3.499, 11.97], [8.747, 8.59, 11.487], [2.818, 4.479, 12.245], [1.057, 1.199, 8.472], [6.973, 10.341, 8.484], [4.412, 6.795, 5.148], [4.245, 4.676, 7.65], [9.366, 8.758, 5.296], [4.045, 2.17, 8.233], [6.059, 9.006, 17.114], [7.913, 9.271, 5.876], [8.308, 4.665, 6.053], [7.144, 5.593, 5.249], [2.264, 9.379, 8.624], [9.932, 3.864, 11.594], [2.872, 6.86, 5.868], [5.365, 10.351, 8.126], [4.758, 6.255, 9.608], [7.734, 9.245, 7.525], [3.884, 8.902, 10.552], [6.051, 6.814, 5.663], [6.138, 2.29, 12.594], [7.751, 3.126, 6.027], [5.59, 0.78, 12.748], [9.572, 0.447, 11.915], [1.79, 0.334, 13.106], [7.04, 6.762, 10.811], [1.903, 3.441, 7.113], [2.172, 7.37, 10.946], [0.908, 4.65, 6.59], [9.308, 6.197, 12.145], [3.384, 10.387, 13.071], [0.64, 10.018, 6.607], [0.274, 8.526, 6.116], [4.538, 0.976, 7.275], [1.095, 2.36, 9.623], [1.712, 7.989, 5.478], [6.955, 10.392, 12.509], [8.8, 7.561, 22.973], [2.205, 5.814, 25.031], [9.913, 2.321, 22.674], [10.178, 2.319, 24.824], [8.486, 2.337, 21.165], [2.206, 9.314, 25.034], [4.665, 2.312, 22.7], [4.657, 5.826, 22.691], [3.768, 6.364, 17.692], [9.906, 5.809, 22.678], [10.274, 8.933, 18.026], [3.672, 9.313, 26.431], [6.336, 0.57, 25.329], [7.451, 2.321, 25.032], [4.923, 5.819, 24.847], [6.336, 7.568, 25.33], [0.784, 5.774, 21.227], [4.966, 0.567, 26.804], [8.868, 4.921, 17.714], [7.782, 4.07, 26.848], [9.918, 9.319, 22.67], [3.231, 5.798, 21.163], [0.827, 4.059, 23.186], [7.448, 9.32, 25.034], [2.566, 9.999, 17.169], [3.671, 2.313, 26.431], [8.928, 2.318, 26.412], [10.221, 7.568, 26.779], [7.78, 0.571, 26.847], [10.177, 5.817, 24.824], [3.67, 5.813, 26.429], [4.923, 9.319, 24.848], [0.838, 7.574, 23.135], [2.085, 0.584, 21.528], [2.523, 7.563, 26.848], [8.797, 0.567, 22.941], [2.524, 4.063, 26.847], [4.967, 7.565, 26.804], [1.092, 0.563, 25.312], [6.031, 5.847, 21.24], [2.075, 7.557, 21.514], [1.092, 4.063, 25.309], [3.547, 0.56, 22.949], [2.523, 0.563, 26.852], [7.324, 4.07, 21.552], [8.928, 5.817, 26.412], [2.085, 4.069, 21.603], [3.55, 4.075, 23.008], [10.222, 4.065, 26.78], [6.079, 4.066, 23.166], [10.219, 0.568, 26.78], [4.967, 4.067, 26.805], [6.08, 7.586, 23.177], [4.924, 2.32, 24.848], [6.08, 0.547, 23.167], [6.038, 9.309, 21.195], [4.663, 9.315, 22.667], [3.542, 7.569, 22.942], [2.206, 2.312, 25.033], [7.331, 7.563, 21.568], [1.091, 7.564, 25.31], [8.927, 9.318, 26.412], [7.326, 0.56, 21.534], [7.45, 5.819, 25.032], [3.244, 2.351, 21.188], [8.798, 4.068, 22.97], [7.782, 7.568, 26.846], [6.336, 4.069, 25.33], [10.177, 9.318, 24.824], [6.031, 2.289, 21.239], [0.834, 0.575, 23.153], [8.478, 5.811, 21.162], [0.729, 5.353, 15.87], [8.485, 5.941, 18.094], [9.127, 9.666, 14.836], [7.94, 1.005, 15.607], [6.931, 7.533, 13.937], [0.529, 8.25, 18.561], [6.509, 6.761, 14.69], [3.519, 6.85, 16.668], [1.33, 7.582, 19.08], [6.655, 4.014, 19.174], [7.495, 10.295, 10.01], [3.23, 9.312, 21.138], [1.208, 1.769, 11.106], [7.805, 0.7, 19.067], [5.562, 3.783, 18.827], [2.159, 0.726, 19.088], [2.379, 0.122, 18.117], [0.28, 4.379, 13.828], [9.324, 3.279, 10.683], [5.629, 10.036, 17.424], [8.1, 6.967, 18.489], [4.492, 3.562, 18.48], [3.277, 7.367, 15.66], [9.735, 1.704, 18.265], [3.207, 3.082, 14.054], [2.995, 3.784, 13.154], [6.076, 5.988, 15.439], [8.776, 1.219, 18.673], [8.033, 3.025, 10.717], [5.196, 0.561, 17.752], [0.776, 9.349, 21.195], [8.532, 0.084, 15.211], [8.489, 9.292, 21.164], [0.791, 2.344, 21.212], [9.279, 5.638, 14.682], [0.006, 5.158, 14.944]]}, "structure_after_r2SCAN": {"cell_angstrom": [10.5, 10.5, 32.0], "elements": "O Si Si Si O O O Si O O O O O O O Si O O Si Si O O Si O O Si O O Si O Si O Si O Si O O O Si O O O O O Si Si O O O Si O O O O Si O O Si O O O O O Si O Si O Si Si Si O O O O Hf O O O Hf Hf O Hf O Hf Hf O O Hf O O O O Hf O O O O Hf Hf O O O Hf O O Hf O O O O Hf O Hf Hf O O Hf Hf Hf O O O O O O O O O Hf O O Hf Hf Hf Hf O O O O Hf O O O O O C O O O C C C O O O O O O C O C O C C O O O O O C O C O O O C O O O C", "tags": "000101011001010100111011011100010111100000010000100101010111101011000101121212111112222212121112122222221121222112121211212212111121221211222111111111111111111111111111111111111111", "positions_angstrom": [[7.743, 0.365, 5.482], [9.655, 6.299, 8.1], [7.18, 1.645, 6.357], [5.608, 6.004, 10.959], [1.966, 5.513, 5.684], [2.278, 3.463, 9.504], [10.245, 7.582, 7.315], [2.296, 8.831, 10.123], [9.955, 2.884, 9.664], [6.762, 8.245, 5.287], [7.498, 1.3, 7.935], [7.79, 4.219, 13.099], [8.402, 5.485, 7.45], [4.65, 0.309, 14.08], [0.429, 5.288, 8.022], [8.188, 10.06, 11.482], [3.124, 0.401, 6.708], [3.268, 7.054, 7.446], [0.733, 0.374, 11.833], [9.282, 4.903, 13.151], [5.829, 4.428, 11.254], [9.973, 4.476, 5.73], [3.541, 7.788, 11.77], [3.321, 8.726, 13.073], [5.882, 6.712, 7.275], [8.615, 7.03, 11.026], [4.66, 6.677, 12.081], [4.234, 0.554, 11.815], [1.796, 0.036, 7.578], [5.55, 1.588, 6.157], [4.544, 6.226, 8.033], [1.112, 9.664, 10.85], [3.195, 3.532, 8.125], [9.304, 6.754, 9.587], [6.92, 3.49, 11.982], [8.718, 8.556, 11.481], [2.514, 4.666, 12.269], [1.057, 1.199, 8.472], [6.973, 10.341, 8.484], [4.412, 6.795, 5.148], [4.245, 4.676, 7.65], [9.366, 8.758, 5.296], [4.045, 2.17, 8.233], [5.381, 8.504, 16.556], [7.913, 9.271, 5.876], [8.308, 4.665, 6.053], [7.144, 5.593, 5.249], [2.264, 9.379, 8.624], [9.922, 3.794, 11.69], [2.872, 6.86, 5.868], [5.365, 10.351, 8.126], [4.78, 6.259, 9.599], [7.734, 9.245, 7.525], [3.884, 8.885, 10.565], [6.051, 6.814, 5.663], [6.147, 2.249, 12.601], [7.751, 3.126, 6.027], [5.579, 0.744, 12.758], [9.565, 0.413, 11.901], [1.779, 0.303, 13.11], [7.049, 6.678, 10.856], [1.903, 3.441, 7.113], [2.163, 7.36, 10.916], [0.908, 4.65, 6.59], [9.354, 6.154, 12.129], [3.37, 10.362, 13.08], [0.64, 10.018, 6.607], [0.274, 8.526, 6.116], [4.538, 0.976, 7.275], [1.09, 2.348, 9.641], [1.712, 7.989, 5.478], [6.937, 10.35, 12.496], [8.209, 6.778, 22.54], [1.605, 5.033, 24.617], [9.336, 1.54, 22.26], [9.578, 1.538, 24.41], [7.919, 1.549, 20.729], [1.606, 8.534, 24.62], [4.079, 1.535, 22.286], [4.081, 5.038, 22.28], [3.503, 5.509, 17.17], [9.33, 5.035, 22.256], [9.784, 7.978, 17.724], [3.072, 8.532, 26.017], [5.736, -0.21, 24.916], [6.851, 1.541, 24.618], [4.324, 5.039, 24.433], [5.736, 6.788, 24.916], [0.212, 5.024, 20.798], [4.367, -0.214, 26.39], [8.256, 4.934, 17.742], [7.182, 3.29, 26.434], [9.336, 8.536, 22.255], [2.669, 5.021, 20.745], [0.227, 3.286, 22.75], [6.849, 8.539, 24.621], [1.928, 9.533, 16.518], [3.072, 1.532, 26.018], [8.328, 1.538, 25.998], [9.621, 6.788, 26.365], [7.18, -0.209, 26.433], [9.577, 5.037, 24.41], [3.071, 5.033, 26.015], [4.323, 8.538, 24.434], [0.24, 6.795, 22.723], [1.509, -0.203, 21.136], [1.924, 6.782, 26.434], [8.207, -0.207, 22.542], [1.924, 3.283, 26.433], [4.367, 6.784, 26.391], [0.492, -0.217, 24.898], [5.458, 5.029, 20.816], [1.515, 6.776, 21.138], [0.492, 3.283, 24.896], [2.954, -0.216, 22.556], [1.923, -0.218, 26.438], [6.753, 3.288, 21.164], [8.328, 5.037, 25.998], [1.507, 3.288, 21.173], [2.956, 3.292, 22.589], [9.622, 3.284, 26.366], [5.484, 3.28, 22.749], [9.619, -0.212, 26.366], [4.367, 3.286, 26.392], [5.481, 6.797, 22.741], [4.324, 1.54, 24.435], [5.48, -0.216, 22.751], [5.457, 8.55, 20.79], [4.08, 8.538, 22.265], [2.956, 6.786, 22.546], [1.606, 1.532, 24.62], [6.739, 6.796, 21.137], [0.491, 6.784, 24.896], [8.328, 8.537, 25.998], [6.745, -0.222, 21.163], [6.851, 5.038, 24.619], [2.669, 1.555, 20.768], [8.205, 3.289, 22.55], [7.182, 6.787, 26.432], [5.736, 3.288, 24.916], [9.577, 8.538, 24.41], [5.452, 1.529, 20.808], [0.234, -0.221, 22.729], [7.916, 5.025, 20.718], [0.49, 5.3, 16.026], [7.623, 5.766, 18.225], [9.268, 9.239, 14.639], [7.613, 0.139, 15.529], [6.822, 7.383, 13.994], [0.166, 7.409, 18.21], [6.506, 6.579, 14.772], [3.328, 5.85, 16.078], [1.084, 6.839, 18.647], [6.074, 3.184, 18.632], [7.499, 10.282, 10.003], [2.661, 8.538, 20.733], [1.213, 1.741, 11.113], [7.224, -0.089, 18.654], [4.944, 2.939, 18.454], [1.524, -0.06, 18.609], [1.737, -0.513, 17.566], [0.087, 4.268, 14.005], [9.32, 3.259, 10.75], [5.001, 9.522, 16.97], [6.988, 6.653, 18.648], [3.844, 2.72, 18.21], [3.174, 6.199, 14.975], [9.179, 0.971, 17.994], [3.071, 3.059, 13.842], [2.778, 3.867, 13.065], [6.181, 5.761, 15.524], [8.212, 0.471, 18.372], [8.021, 3.031, 10.75], [4.6, 0.032, 17.376], [0.196, 8.543, 20.762], [8.441, -0.567, 15.09], [7.915, 8.535, 20.754], [0.212, 1.549, 20.796], [9.184, 5.733, 14.686], [-0.183, 5.134, 15.068]]}, "run_times": ["melt and quench of 2 cells with the learned potential PET-MAD, 64 runs (180 atoms): 2,877 to 6,051 s each on 4 vCPUs (AMD EPYC, Intel Xeon).", "r²SCAN relaxation, 117 runs (180 atoms): 285 to 1,718 s each on 16 vCPUs (AMD EPYC, Intel Xeon).", "HSE06 single point, 3 runs (180 atoms): 545 to 676 s each on 16 vCPUs (AMD EPYC).", "r²SCAN relaxation, 4 runs (180 atoms): 902 to 1,943 s each on 16 vCPUs (AMD EPYC, Intel Xeon)."]}